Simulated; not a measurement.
{"formula": "BaCaF", "space_group": "P4/nmm", "property": "relaxed structure and formation energy", "method": {"name": "r²SCAN+rVV10", "program": "dft"}, "notes": ["A learned potential took the relaxation's first steps, and DFT finished it. No distortion of lower symmetry was looked for, except any that an order of spins or orbitals brings, so the crystal may be unstable against one.", "The hull is built from a list of measured and predicted phases of these elements, in the same method. Most of those were relaxed by a learned potential and then loosely by DFT, which in a few left the potential's cell as it was.", "The states at the Fermi level are averaged over about 0.1 eV.", "The formation energy is relative to bcc Ba, fcc Ca and F₂ molecules.", "Our list of phases has no other structure of this formula, so none was compared.", "Without a U, r²SCAN+rVV10 can turn an insulating oxide or halide with moments into a metal.", "r²SCAN+rVV10 can give a metal moments that are too large, or that the real one lacks, and can choose the wrong order."], "values": {"formation_energy_eV_per_atom": -2.089, "energy_above_hull_meV_per_atom": 55, "cohesive_energy_eV_per_atom": 3.87, "band_gap_eV": 0.0, "states_at_fermi_level_per_eV_per_atom": 0.27, "unenhanced_sommerfeld_coefficient_mJ_per_K2_per_mol_of_atoms": 0.65, "density_g_per_cm3": 3.17, "volume_Å3_per_atom": 34.34, "magnetic_order": "antiferromagnetic", "kind_of_order_is_decided_in_this_method": true, "net_moment_μB_per_formula_unit": 0.0, "dimensions_of_bonding": 3, "is_polar": false, "nearest_neighbours_Å": {"Ca–F": 2.34, "Ba–Ba": 3.94}, "neighbours": {"Ba": "8 Ba (4 at 3.94 and 4 at 4.70 Å) and 4 Ca at 4.46 Å", "Ca": "4 F at 2.34 Å, 8 Ca (4 at 3.76 and 4 at 3.94 Å) and 4 Ba at 4.46 Å", "F": "4 Ca at 2.34 Å [FCa₄ tetrahedron, angles 107 to 115°]"}, "lowest_mixture_of_other_formulas": [{"formula": "CaF2", "space_group": "Fm-3m", "share_of_atoms": 0.5, "formation_energy_eV_per_atom": -4.289, "structure_is_from": "the Materials Project"}, {"formula": "Ba", "share_of_atoms": 0.333}, {"formula": "Ca", "share_of_atoms": 0.167}], "energy_above_that_mixture_meV_per_atom": 55}, "structure": {"origin_choice": 2, "cell": {"a": 3.943, "c": 13.251}, "sites": [["Ba", "2c", 0.25, 0.25, 0.3574], ["Ca", "2c", 0.25, 0.25, 0.9049], ["F", "2a", 0.75, 0.25, 0]], "relaxed_in": "r²SCAN+rVV10", "before_relaxation": {"source": "a calculated one from the Alexandria database", "space_group": "P4/nmm", "origin_choice": 2, "cell": {"a": 4.024, "c": 13.208}, "sites": [["Ba", "2c", 0.25, 0.25, 0.358], ["Ca", "2c", 0.25, 0.25, 0.9032], ["F", "2a", 0.75, 0.25, 0]]}}, "notes_on_the_results": {"notes": ["Through its 4 F, Ca shares edges with 4 Ca, and corners with 4 Ca (Ca–F–Ca 115°). That count leaves out Ba.", "It has no gap, as the valence and conduction bands overlap, by at least 0.40 eV."], "on_the_method": {"known_error": "On compounds with a large volume per atom in our tests, it missed measured formation enthalpies by 0.06 eV per atom and volumes by 1.7% on average. Its competing phases and elements may have used any of our builds. Put on one zero, their energies agreed within 0.13 meV per atom in nine of ten, but about one magnetic run in fifty ended in another state."}}, "run_times": {"relaxation_and_ground_state": ["The learned potential PET-MAD, first guess at the structure, which DFT may not use (6 atoms): 13 s on 4 vCPUs (AMD EPYC).", "r²SCAN+rVV10 single point, 7 runs (6 atoms): from 6 s (243 k-points, light settings) to 32 s (200 k-points, spin-polarised, light settings) on 4 vCPUs, summing to 2.2 min.", "r²SCAN+rVV10 single point, 4 runs (12 atoms, spin-polarised, light settings): from 10 s (100 k-points) to 19 s (128 k-points) on 16 vCPUs (AMD EPYC), summing to 51 s.", "r²SCAN+rVV10 relaxation, 4 runs (spin-polarised): from 18 s (12 atoms, 242 k-points, 3 steps) to 25 s (6 atoms, 486 k-points, 4 steps) on 16 vCPUs (AMD EPYC), summing to 83 s.", "r²SCAN+rVV10 single point with band energies, 2 runs (12 atoms, 242 k-points, spin-polarised): 13 s (bands at 6 k-points) and 26 s (bands at 77 k-points) on 16 vCPUs (AMD EPYC).", "Together these used 56 vCPU-minutes."]}}